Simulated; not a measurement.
{"formula": "Li6CuB4O10", "space_group": "P1", "property": "surface energy and band edges", "of": {"face": "(1 2 0)", "terminations": ["Li, with Li (out of Li2O) at 0.27 Å and 2 O at 1.03 Å beneath it as cut", "LiO (out of Li2O), with Li2BO at 0.60 Å beneath it as cut"]}, "method": {"name": "r²SCAN on a slab", "program": "dft"}, "notes": ["The cut isn't flat, but goes round some atoms.", "The cut breaks 12.8 Li–O (1.92 to 2.22 Å) bonds per nm², besides 2.8 Cu–O (2.70 to 2.73 Å) contacts, for the two new faces together.", "The slab's two sides differ, so its energy and stress are their means, and any pair of numbers is in the order of the terminations.", "The slab is bare and stoichiometric. A learned potential (PET-OMat) chose its cut.", "The remaining notes are on the crystal's structure and ground state.", "A real form can lie above another if it is made at high pressure or temperature. DFT can also misrank two forms, as r²SCAN puts rutile above anatase, and hcp Co above bcc.", "r²SCAN can choose the wrong magnetic order, or give one to a crystal that really has none."], "caution": "Some of these results are doubtful; see the notes after them.", "values": {"mean_surface_energy_J_per_m2": null, "ionisation_energy_eV": null, "electron_affinity_eV": null}, "structure": {"cell": {"a": 4.689, "b": 6.274, "c": 7.202, "alpha": 80.88, "beta": 71.39, "gamma": 76.6}, "sites": [["Li", "1a", 0, 0, 0], ["Li", "1a", 0.0281, 0.5998, 0.1906], ["Li", "1a", 0.0776, 0.4661, 0.904], ["Li", "1a", 0.5846, 0.2615, 0.8425], ["Li", "1a", 0.6532, 0.7758, 0.7819], ["Li", "1a", 0.8766, 0.4643, 0.5646], ["Cu", "1a", 0.8843, 0.9554, 0.4025], ["B", "1a", 0.2666, 0.1688, 0.6193], ["B", "1a", 0.353, 0.6477, 0.5507], ["B", "1a", 0.4153, 0.239, 0.2398], ["B", "1a", 0.5209, 0.7458, 0.178], ["O", "1a", 0.0229, 0.2285, 0.7775], ["O", "1a", 0.0476, 0.7188, 0.5718], ["O", "1a", 0.2108, 0.2489, 0.436], ["O", "1a", 0.2314, 0.8384, 0.1726], ["O", "1a", 0.3036, 0.3464, 0.0934], ["O", "1a", 0.4602, 0.5532, 0.7036], ["O", "1a", 0.5425, 0.0529, 0.6357], ["O", "1a", 0.5765, 0.6592, 0.3631], ["O", "1a", 0.7059, 0.128, 0.2134], ["O", "1a", 0.7723, 0.7213, 0.019]], "relaxed_in": "r²SCAN", "starting_structure": "a measured one from the Crystallography Open Database", "slab": {"atoms": 126, "thickness_A": 16.5, "surface_cell": {"a": 7.2, "b": 10.0, "gamma": 78.5}}}, "ground_state": {"method": "r²SCAN", "program": "dft", "energy_above_hull_meV_per_atom": 43, "magnetic_order": "ferromagnetic", "kind_of_order_is_decided_in_this_method": false}, "notes_on_the_results": {"notes": ["As cut, the slab has an electric field inside, from a polar cut or from charge that passes between its sides, and it wasn't relaxed. Another termination of this face needn't have one. Such a field tilts a slab's levels, and makes its energy depend on its thickness. So its figures are unreliable, and none is given as a value.", "The remaining notes are on the crystal's structure and ground state.", "The crystal's relaxation moved far from the starting structure.", "Another structure of this formula, one from the Materials Project in space group P-1, lies 32 meV per atom below the crystal.", "The magnetic order is undecided, since the lowest states are too close to rank with confidence.", "Without a U, the gap in r²SCAN of a compound with moments on an open d shell can be several times too narrow."], "on_the_method": {"known_error": "None applies, since it gives no value."}}, "run_times": {"this_property": ["The learned potential PET-OMat, first guess at the structure, which DFT may not use (21 atoms): 20 s on 4 vCPUs (AMD EPYC).", "The learned potential PET-OMat, screening and relaxations of candidate slabs, 4 runs: from 2.9 min (at most 96 atoms, 1 face) to 13 min (at most 96 atoms, 14 faces) on 16 vCPUs (AMD EPYC), summing to 31 min.", "r²SCAN single point, 12 runs (spin-polarised): from 12 s (21 atoms, 54 k-points) to 19 min (126 atoms, 48 k-points, cell with vacuum) on 16 vCPUs, summing to 47 min.", "r²SCAN single point with band energies (21 atoms, 45 k-points, bands at 1 k-point, spin-polarised): 5 s on 16 vCPUs (AMD EPYC).", "HSE06 single point with band energies (21 atoms, 45 k-points, bands at 7 k-points, spin-polarised): 83 s on 16 vCPUs (Intel Xeon).", "Together these used 21 vCPU-hours.", "These runs were for 4 cuts of its faces together."]}}